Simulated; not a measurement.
{"formula": "La2OSeF2", "space_group": "R-3m", "property": "point defect", "of": {"defect": "Sm on La's site", "site": ["La", "6c", 0, 0, 0.1332]}, "method": {"name": "r²SCAN supercell at one k-point, searched from several starting structures in PBEsol, corrected for its size, and set against HSE06's band edges, with the 4f electrons of Sm held in the core, as many as Sm³⁺ has", "program": "VASP 6.6.1, with our DFT code for the band edges and the permittivity, and pydefect 0.10.1 for the correction", "known_error": "This sort of defect wasn't checked systematically, but donors' levels deeper than 0.1 eV were 0.4 eV from measured ones on average, and anion vacancies' 0.6 eV; any level at which the 4f shell of Sm gains or loses an electron is missing, and so is any charge that needs one; formation energies were 0.5 eV off for Schottky and Frenkel pairs, nearly all in halides, and a like calculation of neutral oxygen vacancies was 0.8 eV off."}, "notes": ["An electron that might trap itself beside it wasn't sought. Only the nearest neighbours are listed, so longer bonds may be left out.", "The remaining notes are on the crystal's structure and ground state.", "The gap in r²SCAN is typically 20 to 30% too narrow, by our tests."], "caution": "Some of these results are doubtful; see the notes after them.", "structure": {"cell": {"a": 4.154, "c": 44.643}, "sites": [["La", "6c", 0, 0, 0.1332], ["La", "6c", 0, 0, 0.2934], ["O", "6c", 0, 0, 0.1862], ["Se", "6c", 0, 0, 0.4207], ["F", "6c", 0, 0, 0.0358], ["F", "6c", 0, 0, 0.348]], "relaxed_in": "r²SCAN", "starting_structure": "a calculated one from the Open Quantum Materials Database"}, "values": {"stable_charges": null, "transition_levels": null, "formation_energy_with_fermi_level_at_valence_band_top_eV": null, "formation_energy_with_fermi_level_in_mid_gap_eV": null}, "ground_state": {"method": "r²SCAN", "program": "our DFT code", "energy_above_hull_meV_per_atom": 16, "magnetic_order": "none"}, "notes_on_the_results": {"notes": ["Charges from +2 to −2 were calculated, in a supercell of 84 atoms whose images lie 11.0 Å apart. There, at one mean-value k-point, away from Γ, VASP relaxed 16 defect structures with PBEsol, and then, with r²SCAN, the best at each charge that the defect held. A relaxation stops, often at its first step in the second functional, once it is predicted to gain under 4 meV more in the first or 8 meV in the second, and that gain is counted. One that runs out of steps may have up to 50 meV left. The size correction (after Kumagai and Oba) uses a static permittivity of 15.7 to 15.9 by axis. Of two sites it is on the one that is lowest at a charge of 0, by 0.07 eV in PBEsol. Its other charges were started only there, and on another site its levels may differ.", "The band edges are HSE06's, by our DFT code, 3.8 eV apart. Aligned by the mean electrostatic potential, HSE06's valence-band top lies 0.31 eV below r²SCAN's, and its conduction-band bottom 0.37 eV above r²SCAN's, whose gap is 3.08 eV with the supercell's settings. Unless it is said below, a deep level stays put while those edges move, so its depth changes by that edge's shift.", "The defect's levels aren't settled, since at a charge of +2 a run didn't finish or didn't settle.", "The study goes on without counting those runs of the defect, so none of the numbers below is settled. That leaves no calculated state at a charge of +2, though one there may be stable. It may lie far lower, so any formation energy below may be far too high, and any charge beyond those that were calculated is a guess. As the Fermi level rises through the gap, the defect's charge goes from +1 to 0, then −1. (+1/0) lies 0.29 eV above the valence-band top and 3.47 eV below the conduction-band bottom: its hole traps itself on a pair of Se that were 4.16 Å apart, though it is at the point of spreading. That comes from the closed shell's own orbital, counted from the band edge, which avoids the self-interaction that spreads such a carrier. This level moves with that edge, so HSE06's shift is no part of its depth. In our tests a carrier that spreads this far over its neighbours came out 0.2 to 0.3 eV too deep in a cell of the usual size. This study doesn't try the perfect crystal, which may trap a hole as deeply by itself. (0/−1) lies 3.31 eV above the valence-band top and 0.45 eV below the conduction-band bottom. But one of the defect's orbitals is on the border between those that move with their band edge and those that don't, which leaves its acceptor level (between 3.31 and 3.68 eV above the valence-band top) unsettled.", "At a charge of 0, it has 4 O at 2.31 to 2.40 Å and 3 Se at 3.14 Å, where La had 4 O at 2.37 to 2.48 Å and 3 Se at 3.15 Å. At a charge of −1, with one unpaired electron and 70% of the atoms' spin on six La, it has 4 O at 2.31 to 2.39 Å and 3 Se at 3.16 Å, where La had 4 O at 2.37 to 2.48 Å and 3 Se at 3.15 Å. At a charge of +1 the defect has the trapped hole. It is shared by two Se, which close from 4.16 to 3.93 Å and hold 30% and 26% of its orbital.", "Formation energy, not settled: 0.20 eV with the Fermi level in mid-gap (−0.10 eV at the valence-band top and −0.25 eV at the conduction-band bottom), under the conditions of growth that favour the defect most, with chemical potentials, counted from the elements at 0 K, of −1.50 eV for Sm and −1.57 eV for La, in equilibrium with solid La₂SeF₄ (structure by analogy), solid La₂O₂Se from the Materials Project, solid LaSeF from the Materials Project and solid SmOF from the Materials Project. Where the energy is below zero, the defect would form until it had moved the Fermi level. The competing phases have Sm only as trivalent, so a real phase with another valence could raise the defect's least cost. These energies put the crystal 2 meV per atom above its competing phases of other formulas, which is within the functional's error, so it is taken as level with them, which narrows the chemical potentials' range or fixes them.", "At a charge of −1 the defect can capture a hole from the valence-band top, which frees 3.31 eV. Its luminescence isn't settled, since its level (0/−1) turns on whether one of its orbitals moves with a band edge, which is in doubt, so these numbers are only for information. The atoms then move, by 2.2 amu^½ Å in mass-weighted distance, and give 0.72 eV to phonons, so the emission peaks at 2.59 eV. Of that relaxation, 0.20 eV is the correction for the cell's size, mostly for the ions' polarisation beyond it. The motion and its forces are only those within the cell. By the forces that set off that motion, the phonons' mean energy is 44 meV, and so the Huang–Rhys factor is 16. That makes the band 0.42 eV wide at half its height in the cold, and 0.50 eV at 300 K. The two states' parabolas cross 2.3 eV up, which is the classical barrier to capture without light. Any error in HSE06's gap passes into these energies.", "At a charge of +2 at least one starting structure didn't settle, or rearranged the whole cell, and is left out. The 4f electrons of Sm are held in the core, so any band edge, level or trapping that they would bring is left out. Much of the conduction-band bottom lies on La, whose 4f levels r²SCAN misplaces, so the defect's levels are less sure than usual. Not every starting structure settled in the search for a distortion that traps a hole at a charge of 0, so a lower state at a charge of +1 may have been missed.", "These further numbers aren't settled. At a charge of +1 the search for a trapped hole found one that is bound by 0.35 eV, but its atoms hadn't come to rest. The distortion that traps the hole costs 0.66 eV, so that its light would peak at 2.76 eV.", "The remaining notes are on the crystal's structure and ground state.", "The crystal lies 16 meV per atom above another structure of this formula, one from OQMD in space group P6_3/m."]}, "run_times": {"this_property": ["Our DFT code, r²SCAN single point (12 atoms, 49 k-points): 5 s on 4 vCPUs (AMD EPYC).", "Our DFT code, HSE06 single point with band energies (12 atoms, 25 k-points, bands at 3 k-points): 45 s on 16 vCPUs (AMD EPYC).", "Our DFT code, r²SCAN single point with band energies (12 atoms, 100 k-points, bands at 4 k-points): 11 s on 4 vCPUs (AMD EPYC).", "Our DFT code, r²SCAN DFPT Γ-point phonons, permittivity and Born charges with their ground state (12 atoms, 49 k-points, further k-points of its own for the field's response): 29 s on 16 vCPUs (AMD EPYC).", "pydefect, finite-size charge corrections, 21 runs: 2 to 6 s each on 4 vCPUs, summing to 56 s.", "Its runs, timed or not, include those on the perfect crystal, and any on an element, but not those behind its hull of competing phases."]}}